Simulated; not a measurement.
{"formula": "NaLuS2", "space_group": "R-3m", "property": "an insulator's quasiparticle gap, as photoemission measures it", "method": {"name": "G₀W₀, starting from the crystal as relaxed in r²SCAN", "program": "dft", "settings": {"start": "HSE06"}, "as_run": ["G₀W₀ from HSE06, by the DFT code, on the structure that r²SCAN relaxed in the DFT code, with the screening's full dependence on frequency and without spin–orbit coupling or phonons. G₀W₀'s gap includes the effect of the self-energy's off-diagonal terms."], "by_quantity": ["band gap, least direct gap: G₀W₀ from HSE06"], "in_general": "One step of many-body perturbation theory corrects a starting functional's band edges for screened exchange and correlation. Excitons, phonons and spin–orbit coupling, which usually lower absorption edges, are left out. Started from r²SCAN it averaged 0.1 eV above 24 simple solids' measured gaps, and started from HSE06 0.3, scattering by 0.2. Those tests extrapolated the basis, where this calculation takes the DFT code's correction for it, and their errors needn't hold where compact d or f levels form a band edge. None of these tests had the self-energy's off-diagonal terms. The DFT code calculates the quasiparticle levels. Our own scripts extrapolate them in k-points, apply the DFT code's correction for the incomplete basis and the effect of its off-diagonal terms, interpolate the corrections onto the crystal's denser bands, and for heavy atoms may estimate spin–orbit coupling from its effect in r²SCAN."}, "caution": "Some of these results are doubtful; see the notes after them.", "values": {"band_gap_by_G₀W₀_from_HSE06_in_eV": 4.31, "least_direct_gap_by_G₀W₀_from_HSE06_in_eV": 5.36, "excess_of_the_least_direct_gap_over_the_band_gap_by_G₀W₀_from_HSE06_in_eV": 1.06}, "structure": {"cell": {"a": 3.886, "c": 19.825}, "sites": [["Na", "3a", 0, 0, 0], ["Lu", "3b", 0, 0, 0.5], ["S", "6c", 0, 0, 0.2414]], "relaxed_in": "r²SCAN", "starting_structure": "a measured one from the Crystallography Open Database"}, "notes_on_the_results": {"notes": ["G₀W₀ from HSE06, by the DFT code, on the structure that r²SCAN relaxed in the DFT code, with the screening's full dependence on frequency and without spin–orbit coupling or phonons. G₀W₀'s gap includes the effect of the self-energy's off-diagonal terms.", "Band gap by G₀W₀: 4.31 eV, indirect, from Γ to the zone-boundary point k = (0, 0.5, 1). The least direct gap is 5.36 eV, at the zone-boundary point k = (0, 0.5, 1). Here k is in the reciprocal axes of the conventional cell.", "In HSE06, G₀W₀'s two edge states lie 3.28 eV apart. With bare exact exchange in place of HSE06's exchange and correlation they would lie 9.5 eV apart, so screening and the bands' mixing together take back 5.2 eV. The quasiparticles' weights Z are 0.80 at the top and 0.83 at the bottom.", "Convergence: 64 k-points, with the screening and the empty bands cut off at 100 eV, give an unconverged 4.03 eV between the two states that form the edges once the basis is corrected, but before the bands mix. Extrapolating the mesh, from 32 and 64 points, changes that by +0.02 eV. The DFT code's own correction for the incomplete basis, taken from two further runs on that finer mesh, one without it and one with it and with the program's own choice of bands and screening cutoff, changes it by +0.27 eV. The self-energy's off-diagonal terms, which let the bands mix, are from one more run on that mesh, and change the gap by 0.00 eV. The numerical error is about ±0.25 eV, mostly from the basis. That error's share from the basis isn't measured for this crystal, but is taken as 40% of the correction, and at least 0.25 eV. That of the mixing isn't estimated, and is left out.", "Where HSE06 mixes Lu's filled 4f levels into the valence top, the off-diagonal terms can undo part of that and raise the top, though no second code has checked by how much. The weights Z, the gaps between the same states and any remark on the bands' order are for the states before they mix. The compact f levels of Lu converge very slowly with the basis in GW, so where they form a band edge, the gap rests on the DFT code's correction for that basis, and may be off by a few tenths of an eV. But its accuracy isn't established for Lu, where the error may be larger. Spin–orbit coupling narrows r²SCAN's gap by 0.05 eV.", "The self-energy's off-diagonal terms, which G₀W₀ usually leaves out, are included here."], "on_the_method": {"caveats": ["Where HSE06 mixes Lu's filled 4f levels into the valence top, the off-diagonal terms can undo part of that and raise the top, though no second code has checked by how much. The weights Z, the gaps between the same states and any remark on the bands' order are for the states before they mix. The compact f levels of Lu converge very slowly with the basis in GW, so where they form a band edge, the gap rests on the DFT code's correction for that basis, and may be off by a few tenths of an eV. But its accuracy isn't established for Lu, where the error may be larger.", "The self-energy's off-diagonal terms, which G₀W₀ usually leaves out, are included here.", "The numerical error is about ±0.25 eV, mostly from the basis. That error's share from the basis isn't measured for this crystal, but is taken as 40% of the correction, and at least 0.25 eV. That of the mixing isn't estimated, and is left out."], "uncertainty_of_the_calculation": {"band gap": "0.25 eV"}}}, "run_times": {"this_calculation": ["G₀W₀@HSE06 quasiparticle energies with their ground state, 2 runs (4 atoms, 219 bands, 100 eV screening cutoff): 10 s (32 k-points) and 15 s (64 k-points) on 4 vCPUs (AMD EPYC).", "G₀W₀@HSE06 quasiparticle energies without the basis correction, with their ground state (4 atoms, 64 k-points, 219 bands, 100 eV screening cutoff): 21 s on 4 vCPUs (Intel Xeon).", "G₀W₀@HSE06 quasiparticle energies with the basis correction, with their ground state (4 atoms, 64 k-points, 156 bands, 101 eV screening cutoff): 24 s on 4 vCPUs (Intel Xeon).", "G₀W₀@HSE06 quasiparticle energies with the basis correction and off-diagonal terms, with their ground state (4 atoms, 64 k-points, 156 bands, 101 eV screening cutoff): 42 s on 4 vCPUs (Intel Xeon).", "r²SCAN single point with band energies (4 atoms, 108 k-points, bands at 10 k-points): 2 s on 4 vCPUs (AMD EPYC).", "r²SCAN+SOC single point with band energies (4 atoms, 108 k-points, with a search for the band edges over many further k-points): 5 s on 16 vCPUs (AMD EPYC).", "Together these used 8.9 vCPU-minutes."]}}